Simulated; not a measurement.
{"formula": "TmCd", "space_group": "Pm-3m", "property": "sound and Debye temperature", "units": {"Debye temperature": "K", "longitudinal speed of sound": "km/s", "transverse speed of sound": "km/s"}, "notes": ["The starting structure is a measured one from the Crystallography Open Database, with 2 atoms in the primitive cell.", "Our PAW files hold the 4f electrons of Tm in the core, as those of a trivalent ion, so its 4f moments and levels are left out unless a method treats that shell by name.", "A method without structure_from relaxed the crystal itself. Its time sums all of its runs on this crystal, with any search of magnetic orders. A method with structure_from starts from that ground state, whose runs its time leaves out, and so does one with relaxed_again_from, which then relaxes the crystal by its own method. Runs on elements and free atoms, which many crystals share, are mostly left out too. Machines differ, so like runs' times can differ severalfold. K-points are counted before symmetry."], "notes_on_several_methods": [{"methods": ["B3LYP, from the polycrystal's moduli", "PBE0, from the polycrystal's moduli", "r²SCAN0, from the polycrystal's moduli", "r²SCANh, from the polycrystal's moduli"], "note": "With unscreened exchange a metal's shear constants may be further off."}, {"methods": ["B3LYP, from the polycrystal's moduli", "HSE06+D3, from the polycrystal's moduli", "HSE06, from the polycrystal's moduli", "HSEsol, from the polycrystal's moduli", "PBE0, from the polycrystal's moduli", "r²SCAN0, from the polycrystal's moduli", "r²SCANh, from the polycrystal's moduli"], "note": "Those differ slightly, which adds to the error of any difference between the runs, and can by itself fail a check."}], "caution": "Some of these results are doubtful; see the notes after them.", "calculated": {"the local density approximation": [{"method": "LDA, from the elastic constants", "program": "our DFT code", "structure_from": "LDA", "calculation": "Christoffel's equation for sound", "values": {"longitudinal speed of sound": 3.4, "transverse speed of sound": 1.74, "Debye temperature": 199}, "vCPU_hours": 0.062, "longest_run": "Our DFT code, LDA relaxation in a fixed cell for the elastic constants (2 atoms, 23×23×23 k-mesh, 1 step): 7 s on 16 vCPUs (Intel Xeon)"}], "GGAs": [{"method": "AM05, from the elastic constants", "program": "VASP 6.6.1", "structure_from": "AM05", "calculation": "Christoffel's equation for sound", "values": {"longitudinal speed of sound": 3.34, "transverse speed of sound": 1.78, "Debye temperature": 200}}, {"method": "BLYP, from the elastic constants", "program": "our DFT code", "structure_from": "BLYP", "calculation": "Christoffel's equation for sound", "values": {"longitudinal speed of sound": 3.1, "transverse speed of sound": 1.61, "Debye temperature": 177}, "vCPU_hours": 0.044, "longest_run": "Our DFT code, BLYP relaxation in a fixed cell for the elastic constants (2 atoms, 22×22×22 k-mesh, 1 step): 5 s on 16 vCPUs (AMD EPYC)"}, {"method": "PBE, from the elastic constants", "program": "our DFT code", "structure_from": "PBE", "calculation": "Christoffel's equation for sound", "values": {"longitudinal speed of sound": 3.27, "transverse speed of sound": 1.75, "Debye temperature": 194}, "vCPU_hours": 0.058, "longest_run": "Our DFT code, PBE relaxation in a fixed cell for the elastic constants (2 atoms, 22×22×22 k-mesh, 1 step): 8 s on 16 vCPUs (AMD EPYC)"}, {"method": "PBEsol, from the elastic constants", "program": "our DFT code", "structure_from": "PBEsol", "calculation": "Christoffel's equation for sound", "values": {"longitudinal speed of sound": 3.36, "transverse speed of sound": 1.78, "Debye temperature": 200}, "vCPU_hours": 0.067, "longest_run": "Our DFT code, PBEsol relaxation in a fixed cell for the elastic constants (2 atoms, 23×23×23 k-mesh, 1 step): 8 s on 16 vCPUs (Intel Xeon)"}, {"method": "revPBE, from the elastic constants", "program": "our DFT code", "structure_from": "revPBE", "calculation": "Christoffel's equation for sound", "values": {"longitudinal speed of sound": 3.21, "transverse speed of sound": 1.74, "Debye temperature": 191}, "vCPU_hours": 0.053, "longest_run": "Our DFT code, revPBE relaxation in a fixed cell for the elastic constants (2 atoms, 22×22×22 k-mesh, 1 step): 7 s on 16 vCPUs (Intel Xeon)"}, {"method": "RPBE, from the elastic constants", "program": "our DFT code", "structure_from": "RPBE", "calculation": "Christoffel's equation for sound", "values": {"longitudinal speed of sound": 3.19, "transverse speed of sound": 1.74, "Debye temperature": 189}, "vCPU_hours": 0.044, "longest_run": "Our DFT code, RPBE relaxation in a fixed cell for the elastic constants (2 atoms, 22×22×22 k-mesh, 1 step): 5 s on 16 vCPUs (AMD EPYC)"}], "GGAs with dispersion forces": [{"method": "BEEF-vdW, from the elastic constants", "program": "VASP 6.6.1", "structure_from": "BEEF-vdW", "calculation": "Christoffel's equation for sound", "values": {"longitudinal speed of sound": 3.23, "transverse speed of sound": 1.73, "Debye temperature": 189}}, {"method": "optB86b-vdW, from the elastic constants", "program": "VASP 6.6.1", "structure_from": "optB86b-vdW", "calculation": "Christoffel's equation for sound", "values": {"longitudinal speed of sound": 3.34, "transverse speed of sound": 1.76, "Debye temperature": 197}}, {"method": "optB88-vdW, from the elastic constants", "program": "VASP 6.6.1", "structure_from": "optB88-vdW", "calculation": "Christoffel's equation for sound", "values": {"longitudinal speed of sound": 3.29, "transverse speed of sound": 1.72, "Debye temperature": 191}}, {"method": "PBE+D3, from the elastic constants", "program": "our DFT code", "structure_from": "PBE+D3", "calculation": "Christoffel's equation for sound", "values": {"longitudinal speed of sound": 3.35, "transverse speed of sound": 1.79, "Debye temperature": 200}, "vCPU_hours": 0.049, "longest_run": "Our DFT code, PBE+D3 relaxation in a fixed cell for the elastic constants (2 atoms, 22×22×22 k-mesh, 1 step): 7 s on 16 vCPUs (Intel Xeon)"}, {"method": "rev-vdW-DF2, from the elastic constants", "program": "VASP 6.6.1", "structure_from": "rev-vdW-DF2", "calculation": "Christoffel's equation for sound", "values": {"longitudinal speed of sound": 3.32, "transverse speed of sound": 1.75, "Debye temperature": 195}}, {"method": "revPBE+D3, from the elastic constants", "program": "our DFT code", "structure_from": "revPBE+D3", "calculation": "Christoffel's equation for sound", "values": {"longitudinal speed of sound": 3.35, "transverse speed of sound": 1.81, "Debye temperature": 202}, "vCPU_hours": 0.053, "longest_run": "Our DFT code, revPBE+D3 relaxation in a fixed cell for the elastic constants (2 atoms, 22×22×22 k-mesh, 1 step): 7 s on 16 vCPUs (Intel Xeon)"}, {"method": "rVV10, from the elastic constants", "program": "VASP 6.6.1", "structure_from": "rVV10", "calculation": "Christoffel's equation for sound", "values": {"longitudinal speed of sound": 3.27, "transverse speed of sound": 1.72, "Debye temperature": 189}}, {"method": "vdW-DF-cx, from the elastic constants", "program": "VASP 6.6.1", "structure_from": "vdW-DF-cx", "calculation": "Christoffel's equation for sound", "values": {"longitudinal speed of sound": 3.37, "transverse speed of sound": 1.78, "Debye temperature": 200}}, {"method": "vdW-DF2, from the elastic constants", "program": "VASP 6.6.1", "structure_from": "vdW-DF2", "calculation": "Christoffel's equation for sound", "values": {"longitudinal speed of sound": 3.07, "transverse speed of sound": 1.58, "Debye temperature": 171}}, {"method": "vdW-DF3-opt2, from the elastic constants", "program": "VASP 6.6.1", "structure_from": "vdW-DF3-opt2", "calculation": "Christoffel's equation for sound", "values": {"longitudinal speed of sound": 3.32, "transverse speed of sound": 1.75, "Debye temperature": 196}}], "meta-GGAs": [{"method": "LAK, from the elastic constants", "program": "VASP 6.6.1", "structure_from": "LAK", "calculation": "Christoffel's equation for sound", "values": {"longitudinal speed of sound": 3.41, "transverse speed of sound": 1.9, "Debye temperature": 207}}, {"method": "MS2, from the elastic constants", "program": "VASP 6.6.1", "structure_from": "MS2", "calculation": "Christoffel's equation for sound", "values": {"longitudinal speed of sound": 3.38, "transverse speed of sound": 1.8, "Debye temperature": 201}}, {"method": "OFR2, from the elastic constants", "program": "VASP 6.6.1", "structure_from": "OFR2", "calculation": "Christoffel's equation for sound", "values": {"longitudinal speed of sound": 3.4, "transverse speed of sound": 1.82, "Debye temperature": 205}}, {"method": "revTPSS, from the elastic constants", "program": "VASP 6.6.1", "structure_from": "revTPSS", "calculation": "Christoffel's equation for sound", "values": {"longitudinal speed of sound": 3.4, "transverse speed of sound": 1.83, "Debye temperature": 204}}, {"method": "r²SCAN+D3, from the elastic constants", "program": "our DFT code", "structure_from": "r²SCAN+D3", "calculation": "Christoffel's equation for sound", "values": {"longitudinal speed of sound": 3.46, "transverse speed of sound": 1.88, "Debye temperature": 211}, "vCPU_hours": 0.14, "longest_run": "Our DFT code, r²SCAN+D3 relaxation in a fixed cell for the elastic constants (2 atoms, 22×22×22 k-mesh, 1 step): 17 s on 16 vCPUs (AMD EPYC)"}, {"method": "r²SCAN+D4, from the elastic constants", "program": "our DFT code", "structure_from": "r²SCAN+D4", "calculation": "Christoffel's equation for sound", "values": {"longitudinal speed of sound": 3.43, "transverse speed of sound": 1.87, "Debye temperature": 209}, "vCPU_hours": 0.19, "longest_run": "Our DFT code, r²SCAN+D4 relaxation in a fixed cell for the elastic constants (2 atoms, 22×22×22 k-mesh, 1 step): 19 s on 16 vCPUs (AMD EPYC)"}, {"method": "r²SCAN+rVV10, from the elastic constants", "program": "our DFT code", "structure_from": "r²SCAN+rVV10", "calculation": "Christoffel's equation for sound", "values": {"longitudinal speed of sound": 3.45, "transverse speed of sound": 1.88, "Debye temperature": 210}, "vCPU_hours": 0.089, "longest_run": "Our DFT code, r²SCAN+rVV10 relaxation in a fixed cell for the elastic constants (2 atoms, 22×22×22 k-mesh, 1 step): 10 s on 16 vCPUs (AMD EPYC)"}, {"method": "r²SCAN, from the elastic constants", "program": "our DFT code", "structure_from": "r²SCAN", "calculation": "Christoffel's equation for sound", "values": {"longitudinal speed of sound": 3.41, "transverse speed of sound": 1.86, "Debye temperature": 207}, "vCPU_hours": 0.19, "longest_run": "Our DFT code, r²SCAN relaxation in a fixed cell for the elastic constants (2 atoms, 22×22×22 k-mesh, 1 step): 25 s on 16 vCPUs (AMD EPYC)"}, {"method": "r²SCAN, from the elastic constants", "program": "VASP 6.6.1", "structure_from": "r²SCAN", "calculation": "Christoffel's equation for sound", "values": {"longitudinal speed of sound": 3.43, "transverse speed of sound": 1.87, "Debye temperature": 208}}, {"method": "SCAN, from the elastic constants", "program": "VASP 6.6.1", "structure_from": "SCAN", "calculation": "Christoffel's equation for sound", "values": {"longitudinal speed of sound": 3.42, "transverse speed of sound": 1.85, "Debye temperature": 207}}], "hybrid functionals": [{"method": "B3LYP, from the polycrystal's moduli", "program": "our DFT code", "structure_from": "B3LYP", "calculation": "small strains in a hybrid", "notes": ["Our DFT code strained the relaxed crystal in B3LYP. Its stresses are corrected for a coarse k-mesh by runs of r²SCAN."], "caution": "Some of these results are doubtful; see the notes after them.", "values": {"Debye temperature": 205}, "vCPU_hours": 2.1, "longest_run": "Our DFT code, B3LYP single point for the elastic constants (2 atoms, 1,372 k-points): 3.8 min on 16 vCPUs (Intel Xeon)", "notes_on_the_results": {"notes": ["With 1,372 k-points on the coarse mesh in place of 864, the bulk and shear moduli are 59.6 and 30.2 GPa, and single strains' stiffnesses move by up to 3%."]}}, {"method": "HSE06+D3, from the polycrystal's moduli", "program": "our DFT code", "structure_from": "HSE06+D3", "calculation": "small strains in HSE06", "notes": ["Our DFT code strained the relaxed crystal in HSE06+D3. Its stresses are corrected for a coarse k-mesh by runs of r²SCAN+rVV10."], "caution": "Some of these results are doubtful; see the notes after them.", "values": {"Debye temperature": 227}, "vCPU_hours": 2.0, "longest_run": "Our DFT code, HSE06+D3 relaxation in a fixed cell for the elastic constants (2 atoms, 11×11×11 k-mesh, 1 step): 2.4 min on 16 vCPUs (AMD EPYC)", "notes_on_the_results": {"notes": ["With 1,372 k-points on the coarse mesh in place of 1,331, the bulk and shear moduli are 71.7 and 38.3 GPa, and single strains' stiffnesses move by up to 2%."]}}, {"method": "HSE06, from the polycrystal's moduli", "program": "our DFT code", "structure_from": "HSE06", "calculation": "small strains in HSE06", "notes": ["Our DFT code strained the relaxed crystal in HSE06. Its stresses are corrected for a coarse k-mesh by runs of r²SCAN."], "caution": "Some of these results are doubtful; see the notes after them.", "values": {"Debye temperature": 216}, "vCPU_hours": 2.3, "longest_run": "Our DFT code, HSE06 single point for the elastic constants (2 atoms, 1,372 k-points): 3.6 min on 16 vCPUs (Intel Xeon)", "notes_on_the_results": {"notes": ["With 1,372 k-points on the coarse mesh in place of 864, the bulk and shear moduli are 62.8 and 34.0 GPa, and single strains' stiffnesses move by up to 1%."]}}, {"method": "HSEsol, from the polycrystal's moduli", "program": "our DFT code", "structure_from": "HSEsol", "calculation": "small strains in a hybrid", "notes": ["Our DFT code strained the relaxed crystal in HSEsol. Its stresses are corrected for a coarse k-mesh by runs of r²SCAN."], "caution": "Some of these results are doubtful; see the notes after them.", "values": {"Debye temperature": 221}, "vCPU_hours": 2.0, "longest_run": "Our DFT code, HSEsol relaxation in a fixed cell for the elastic constants (2 atoms, 11×11×11 k-mesh, 1 step): 1.7 min on 16 vCPUs (AMD EPYC)", "notes_on_the_results": {"notes": ["With 1,372 k-points on the coarse mesh in place of 1,331, the bulk and shear moduli are 68.8 and 36.0 GPa, and single strains' stiffnesses move by up to 3%."]}}, {"method": "PBE0, from the polycrystal's moduli", "program": "our DFT code", "structure_from": "PBE0", "calculation": "small strains in a hybrid", "notes": ["Our DFT code strained the relaxed crystal in PBE0. Its stresses are corrected for a coarse k-mesh by runs of r²SCAN."], "caution": "Some of these results are doubtful; see the notes after them.", "values": {"Debye temperature": 221}, "vCPU_hours": 2.0, "longest_run": "Our DFT code, PBE0 single point for the elastic constants (2 atoms, 1,372 k-points): 2.5 min on 16 vCPUs (AMD EPYC)", "notes_on_the_results": {"notes": ["With 1,372 k-points on the coarse mesh in place of 864, the bulk and shear moduli are 64.4 and 35.7 GPa, and single strains' stiffnesses move by up to 3%."]}}, {"method": "r²SCAN0, from the polycrystal's moduli", "program": "our DFT code", "structure_from": "r²SCAN0", "calculation": "small strains in a hybrid", "notes": ["Our DFT code strained the relaxed crystal in r²SCAN0. Its stresses are corrected for a coarse k-mesh by runs of r²SCAN."], "caution": "Some of these results are doubtful; see the notes after them.", "values": {"Debye temperature": 233}, "vCPU_hours": 2.7, "longest_run": "Our DFT code, r²SCAN0 relaxation in a fixed cell for the elastic constants (2 atoms, 864 k-points, 1 step): 2.9 min on 16 vCPUs (AMD EPYC)", "notes_on_the_results": {"notes": ["With 1,372 k-points on the coarse mesh in place of 864, the bulk and shear moduli are 68.3 and 38.5 GPa, and single strains' stiffnesses move by up to 7%."]}}, {"method": "r²SCANh, from the polycrystal's moduli", "program": "our DFT code", "structure_from": "r²SCANh", "calculation": "small strains in a hybrid", "notes": ["Our DFT code strained the relaxed crystal in r²SCANh. Its stresses are corrected for a coarse k-mesh by runs of r²SCAN."], "caution": "Some of these results are doubtful; see the notes after them.", "values": {"Debye temperature": 221}, "vCPU_hours": 2.4, "longest_run": "Our DFT code, r²SCANh relaxation in a fixed cell for the elastic constants (2 atoms, 864 k-points, 1 step): 2.3 min on 16 vCPUs (AMD EPYC)", "notes_on_the_results": {"notes": ["With 1,372 k-points on the coarse mesh in place of 864, the bulk and shear moduli are 67.3 and 35.5 GPa, and single strains' stiffnesses move by up to 1%."]}}]}, "notes_on_the_results": {"notes_on_several_methods": [{"methods": ["B3LYP, from the polycrystal's moduli", "HSE06+D3, from the polycrystal's moduli", "HSE06, from the polycrystal's moduli", "HSEsol, from the polycrystal's moduli", "PBE0, from the polycrystal's moduli", "r²SCAN0, from the polycrystal's moduli", "r²SCANh, from the polycrystal's moduli"], "note": "r²SCAN has next to no gap there, so that correction is rough."}]}}